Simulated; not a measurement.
{"formula": "Ti2Ru3Sn", "space_group": "P4/mmm", "property": "Mössbauer parameters", "of": {"nucleus": "119Sn"}, "method": {"name": "r²SCAN", "program": "dft", "known_error": "In our tests its isomer shifts missed 27 measured ones by 0.12 mm/s on average, and its splittings were typically a quarter off, and too large for tin(II)."}, "notes": ["The parameters are for atoms at rest. Velocities are for the γ ray of 23.87 keV. The splitting has the sign of eQVzz, for the excited level's tabulated quadrupole moment Q of −132 mb (Stone, IAEA, INDC(NDS)-0833, 2021).", "The isomer shift is against CaSnO₃ or SnO₂, from the density at the nucleus by a straight line that is fitted to the measured shifts of 27 sites. How well it ranks similar crystals hasn't been tested.", "Spin–orbit coupling is left out, which can move the gradients at and beside Sn. In our tests it moved some heavy elements' by next to nothing, and Bi's in Bi₂Se₃ by over half."], "structure": {"cell": {"a": 3.117, "c": 9.293}, "sites": [["Ti", "2g", 0, 0, 0.1639], ["Ru", "1c", 0.5, 0.5, 0], ["Ru", "2h", 0.5, 0.5, 0.3227], ["Sn", "1b", 0, 0, 0.5]], "relaxed_in": "r²SCAN", "starting_structure": "a calculated one from the Alexandria database"}, "values": {"sites": {"Sn": {"isomer_shift_mm_per_s": 1.21, "quadrupole_splitting_mm_per_s": 0.65, "Vzz_1e21_V_per_m2": -7.79, "asymmetry": 0, "Vzz_axis": "along c"}}}, "ground_state": {"method": "r²SCAN", "program": "dft", "energy_above_hull_meV_per_atom": 91, "magnetic_order": "none"}, "notes_on_the_results": {"notes": ["By Löwdin's projections, Sn's valence shell holds 1.21 s and 2.76 p electrons, of which the p orbital along the axis of Vzz holds 1.02 electrons, and the two across it 0.87 each on average. These counts move charge from anions to cations, so they compare only between sites with like neighbours, and to about 0.03 electron. In our tests an imbalance of under 0.2 electron followed the gradient poorly. In a few test crystals an s electron was worth about +3.6 mm/s of shift, and a p electron −0.4."]}, "run_times": {"this_property": ["r²SCAN single point with electric field gradients (6 atoms, 4,332 k-points): 18 s on 16 vCPUs (Intel Xeon).", "r²SCAN single point with electric field gradients (6 atoms, 2,000 k-points): 28 s on 4 vCPUs (Intel Xeon).", "r²SCAN single point (6 atoms, 968 k-points): 25 s on 4 vCPUs (Intel Xeon).", "Together these used 8.3 vCPU-minutes."]}}